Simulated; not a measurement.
{"formula": "C16H14N6O", "space_group": "P-1", "property": "electric field gradients and quadrupole couplings", "method": {"name": "r²SCAN+rVV10", "program": "dft", "known_error": "In our tests on 74 crystals, 83 quadrupole couplings of various elements lay typically 10% from the measured ones, and within 25% four times in five, though small ones can be far off."}, "notes": ["The gradients are for atoms at rest. Vzz is the tensor's principal value of largest size. A coupling is the size of eQVzz/h, for the isotope's tabulated quadrupole moment Q (Stone, IAEA, INDC(NDS)-0833, 2021). A site's number counts its element's sites in the structure's order.", "Our tests had no ²H, and no ¹⁴N in a molecule. Where water or a CH₃, NH₃ or NH₄ group turns, a measured coupling is an average, and can be far smaller.", "The remaining notes are on the crystal's structure and ground state.", "In a crystal of molecules, the gap in r²SCAN+rVV10 was typically 35 to 45% narrower than by G₀W₀ in our tests."], "caution": "Some of these results are doubtful; see the notes after them.", "values": {"sites": {"C1": {"Vzz_1e21_V_per_m2": 2.94, "asymmetry": 0.13}, "C2": {"Vzz_1e21_V_per_m2": 2.08, "asymmetry": 0.22}, "C3": {"Vzz_1e21_V_per_m2": -2.98, "asymmetry": 0.1}, "C4": {"Vzz_1e21_V_per_m2": -3.56, "asymmetry": 0.25}, "C5": {"Vzz_1e21_V_per_m2": -1.65, "asymmetry": 0.23}, "C6": {"Vzz_1e21_V_per_m2": 1.79, "asymmetry": 0.23}, "C7": {"Vzz_1e21_V_per_m2": -2.82, "asymmetry": 0.06}, "C8": {"Vzz_1e21_V_per_m2": 1.7, "asymmetry": 0.4}, "C9": {"Vzz_1e21_V_per_m2": -2.33, "asymmetry": 0.97}, "C10": {"Vzz_1e21_V_per_m2": 3.19, "asymmetry": 0.14}, "C11": {"Vzz_1e21_V_per_m2": -2.81, "asymmetry": 0.16}, "C12": {"Vzz_1e21_V_per_m2": -2.8, "asymmetry": 0.17}, "C13": {"Vzz_1e21_V_per_m2": 1.54, "asymmetry": 0.22}, "C14": {"Vzz_1e21_V_per_m2": 2.21, "asymmetry": 0.95}, "C15": {"Vzz_1e21_V_per_m2": 1.29, "asymmetry": 0.17}, "C16": {"Vzz_1e21_V_per_m2": -1.87, "asymmetry": 0.98}, "H1": {"Vzz_1e21_V_per_m2": 2.92, "asymmetry": 0.07, "isotope": "2H", "quadrupole_coupling_size_MHz": 0.201, "highest_NQR_line_MHz": 0.155}, "H2": {"Vzz_1e21_V_per_m2": 2.83, "asymmetry": 0.15, "isotope": "2H", "quadrupole_coupling_size_MHz": 0.196, "highest_NQR_line_MHz": 0.154}, "H3": {"Vzz_1e21_V_per_m2": 2.85, "asymmetry": 0.07, "isotope": "2H", "quadrupole_coupling_size_MHz": 0.197, "highest_NQR_line_MHz": 0.151}, "H4": {"Vzz_1e21_V_per_m2": 2.88, "asymmetry": 0.07, "isotope": "2H", "quadrupole_coupling_size_MHz": 0.199, "highest_NQR_line_MHz": 0.153}, "H5": {"Vzz_1e21_V_per_m2": 2.93, "asymmetry": 0.1, "isotope": "2H", "quadrupole_coupling_size_MHz": 0.203, "highest_NQR_line_MHz": 0.157}, "H6": {"Vzz_1e21_V_per_m2": 2.87, "asymmetry": 0.09, "isotope": "2H", "quadrupole_coupling_size_MHz": 0.199, "highest_NQR_line_MHz": 0.153}, "H7": {"Vzz_1e21_V_per_m2": 2.91, "asymmetry": 0.06, "isotope": "2H", "quadrupole_coupling_size_MHz": 0.201, "highest_NQR_line_MHz": 0.154}, "H8": {"Vzz_1e21_V_per_m2": 2.97, "asymmetry": 0.07, "isotope": "2H", "quadrupole_coupling_size_MHz": 0.206, "highest_NQR_line_MHz": 0.158}, "H9": {"Vzz_1e21_V_per_m2": 2.81, "asymmetry": 0.05, "isotope": "2H", "quadrupole_coupling_size_MHz": 0.194, "highest_NQR_line_MHz": 0.148}, "H10": {"Vzz_1e21_V_per_m2": 2.89, "asymmetry": 0.07, "isotope": "2H", "quadrupole_coupling_size_MHz": 0.2, "highest_NQR_line_MHz": 0.153}, "H11": {"Vzz_1e21_V_per_m2": 2.84, "asymmetry": 0.08, "isotope": "2H", "quadrupole_coupling_size_MHz": 0.197, "highest_NQR_line_MHz": 0.151}, "H12": {"Vzz_1e21_V_per_m2": 3.03, "asymmetry": 0.06, "isotope": "2H", "quadrupole_coupling_size_MHz": 0.209, "highest_NQR_line_MHz": 0.16}, "H13": {"Vzz_1e21_V_per_m2": 3.03, "asymmetry": 0.07, "isotope": "2H", "quadrupole_coupling_size_MHz": 0.21, "highest_NQR_line_MHz": 0.161}, "H14": {"Vzz_1e21_V_per_m2": 2.9, "asymmetry": 0.07, "isotope": "2H", "quadrupole_coupling_size_MHz": 0.2, "highest_NQR_line_MHz": 0.154}, "O": {"Vzz_1e21_V_per_m2": 14.6, "asymmetry": 0.6, "isotope": "17O", "quadrupole_coupling_size_MHz": 9.02, "highest_NQR_line_MHz": 2.55}, "N1": {"Vzz_1e21_V_per_m2": -8.06, "asymmetry": 0.34, "Vzz_axis": "at 86° to its shortest bond (to C)", "isotope": "14N", "quadrupole_coupling_size_MHz": 3.99, "highest_NQR_line_MHz": 3.32}, "N2": {"Vzz_1e21_V_per_m2": 8.3, "asymmetry": 0.93, "Vzz_axis": "at 56° to its shortest bond (to C)", "isotope": "14N", "quadrupole_coupling_size_MHz": 4.1, "highest_NQR_line_MHz": 4.03}, "N3": {"Vzz_1e21_V_per_m2": -7.92, "asymmetry": 0.3, "Vzz_axis": "at 87° to its shortest bond (to N)", "isotope": "14N", "quadrupole_coupling_size_MHz": 3.91, "highest_NQR_line_MHz": 3.23}, "N4": {"Vzz_1e21_V_per_m2": -7.82, "asymmetry": 0.29, "Vzz_axis": "at 89° to its shortest bond (to N)", "isotope": "14N", "quadrupole_coupling_size_MHz": 3.86, "highest_NQR_line_MHz": 3.18}, "N5": {"Vzz_1e21_V_per_m2": -8.96, "asymmetry": 0.86, "Vzz_axis": "at 34° to its shortest bond (to C)", "isotope": "14N", "quadrupole_coupling_size_MHz": 4.43, "highest_NQR_line_MHz": 4.27}, "N6": {"Vzz_1e21_V_per_m2": -8.79, "asymmetry": 0.88, "Vzz_axis": "at 34° to its shortest bond (to C)", "isotope": "14N", "quadrupole_coupling_size_MHz": 4.35, "highest_NQR_line_MHz": 4.22}}}, "structure": {"cell": {"a": 8.434, "b": 8.546, "c": 10.611, "alpha": 97.58, "beta": 91.41, "gamma": 109.47}, "sites": [["C", "2i", 0.0095, 0.4427, 0.2256], ["C", "2i", 0.0362, 0.6974, 0.7136], ["C", "2i", 0.0364, 0.1764, 0.9196], ["C", "2i", 0.0422, 0.3087, 0.4056], ["C", "2i", 0.1376, 0.5898, 0.2795], ["C", "2i", 0.174, 0.4538, 0.4582], ["C", "2i", 0.176, 0.7413, 0.2104], ["C", "2i", 0.1851, 0.1507, 0.8912], ["C", "2i", 0.2104, 0.1873, 0.7665], ["C", "2i", 0.2208, 0.5929, 0.395], ["C", "2i", 0.2663, 0.0412, 0.3254], ["C", "2i", 0.298, 0.579, 0.0452], ["C", "2i", 0.3862, 0.6211, 0.9405], ["C", "2i", 0.3903, 0.7852, 0.9316], ["C", "2i", 0.4189, 0.1527, 0.3795], ["C", "2i", 0.4687, 0.9375, 0.635], ["H", "2i", 0.0341, 0.8376, -0.003], ["H", "2i", 0.0294, 0.1998, 0.5556], ["H", "2i", 0.0581, 0.5609, 0.8637], ["H", "2i", 0.1367, 0.8109, 0.7551], ["H", "2i", 0.1439, 0.0537, 0.3166], ["H", "2i", 0.2345, 0.4594, 0.5509], ["H", "2i", 0.264, 0.111, 0.9523], ["H", "2i", 0.2653, 0.4675, 0.0896], ["H", "2i", 0.3134, 0.183, 0.7092], ["H", "2i", 0.3216, 0.7052, 0.4366], ["H", "2i", 0.3364, 0.8983, 0.6041], ["H", "2i", 0.439, 0.5432, 0.8794], ["H", "2i", 0.4431, 0.2804, 0.4234], ["H", "2i", 0.4498, 0.866, 0.8637], ["O", "2i", 0.0152, 0.8271, 0.5353], ["N", "2i", 0.0181, 0.7723, 0.184], ["N", "2i", 0.0871, 0.233, 0.7209], ["N", "2i", 0.2508, 0.7124, 0.0907], ["N", "2i", 0.2932, 0.8956, 0.2838], ["N", "2i", 0.3097, 0.8412, 0.023], ["N", "2i", 0.4551, 0.907, 0.3056]], "relaxed_in": "r²SCAN+rVV10", "starting_structure": "a measured one from the Crystallography Open Database"}, "ground_state": {"method": "r²SCAN+rVV10", "program": "dft", "energy_above_hull_meV_per_atom": 283, "magnetic_order": "none"}, "notes_on_the_results": {"notes": ["By Löwdin's projections, N2's p orbital along the axis of Vzz holds 0.99 electrons, and the two across it 1.40 each on average; N5's p orbital along the axis of Vzz holds 1.54 electrons, and the two across it 1.13 each on average; N6's p orbital along the axis of Vzz holds 1.54 electrons, and the two across it 1.13 each on average. These counts move charge from anions to cations, so they compare only between sites with like neighbours, and to about 0.03 electron. In our tests such counts followed large changes of a gradient, but not always those of about 10%.", "Where the asymmetry is near 1, Vzz's sign and axis say little."]}, "run_times": {"this_property": ["r²SCAN+rVV10 single point with electric field gradients (74 atoms, 64 k-points): 34 s on 16 vCPUs (Intel Xeon).", "r²SCAN+rVV10 single point (74 atoms, 64 k-points): 58 s on 16 vCPUs (AMD EPYC).", "Together these used 25 vCPU-minutes."]}}